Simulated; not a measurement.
{"formula": "Sc4ZnGa", "space_group": "C2/m", "property": "Bader charges", "method": {"name": "r²SCAN, with Bader's analysis of the density", "program": "our DFT code", "known_error": "In our tests on over 100 crystals, our DFT code's and VASP's mean charges of an element differed by 0.01 e in the median, and by about 0.3 e at most, in perchlorates, where our DFT code's match a calculation with all the electrons."}, "notes": ["A Bader charge is not an oxidation state: in a salt it's usually smaller, and in an alloy it also counts how the atoms share the space.", "Our own script averages the atoms' charges, and gives any maximum of the density on a bond between two like atoms of a non-metal or metalloid to those atoms.", "Electrons between the atoms, as in an electride, count as an atom's unless the density has a maximum there.", "The remaining notes are on the crystal's structure and ground state.", "r²SCAN can give a metal moments that are too large, or that the real one lacks, and can choose the wrong order."], "caution": "Some of these results are doubtful; see the notes after them.", "structure": {"cell": {"a": 11.662, "b": 3.34, "c": 6.691, "beta": 106.66}, "sites": [["Sc", "4i", 0.3487, 0, 0.677], ["Sc", "4i", 0.3497, 0, 0.1721], ["Zn", "2a", 0, 0, 0], ["Ga", "2c", 0, 0, 0.5]], "relaxed_in": "r²SCAN", "starting_structure": "a calculated one from the Alexandria database"}, "values": {"mean_charges_e": {"Sc": null, "Zn": -1.66, "Ga": -1.85}, "mean_basin_volumes_Å3": {"Sc": 15.8, "Zn": 27.1, "Ga": 29.5}, "electrons_outside_the_atoms_per_formula_unit": null}, "ground_state": {"method": "r²SCAN", "program": "our DFT code", "energy_above_hull_meV_per_atom": 58, "magnetic_order": "antiferromagnetic"}, "notes_on_the_results": {"notes": ["The density has maxima away from the nuclei, whose 0.60 electrons per formula unit belong to no atom.", "Some are so faint that a small change of the density could remove them. Sc has +1.02 e with them and about +0.88 without, so its charge is not settled.", "The basins leave out 4% of the cell, where the density is under 0.001 electrons per bohr³ or belongs to no atom.", "The remaining notes are on the crystal's structure and ground state.", "Another structure of this formula, one built by analogy with a form of Sc₄TcGa, in space group P2_1/m, lies 53 meV per atom below the crystal."]}, "run_times": {"this_property": ["Our DFT code, r²SCAN single point with Bader charges (12 atoms, 432 k-points, spin-polarised): 2.5 min on 16 vCPUs (Intel Xeon)."]}}